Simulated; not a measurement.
{"step": "Si3H8* → SiH3SiHSiH3* + H*", "face": "C54-TiSi₂(131)", "about": "Part of a network of reactions for the thermal atomic layer deposition of TiSi2 on itself. The slab was cut from the crystal at rev-vdW-DF2's lattice (a = 4.805, b = 8.267, c = 8.541 Å), and is 7.5 Å thick, with its lowest 50% of atoms held and Si and Ti outermost. In rev-vdW-DF2 its surface energy is 10% above that of the lowest face that was tried, (111), at chemical potentials midway between those of the film's equilibria with its two neighbouring solids. In rev-vdW-DF2's tests of this slab with Cl, CO and an adatom, a finer k-mesh than the energies' moved an energy of adsorption by up to 0.01 eV (0.8%), a wider cell (where the site was the same) by 0.008 eV (0.5%), and more held layers by 0.01 eV (0.7%), where the percentages are of those energies' mean size. By rev-vdW-DF2's static energies this ending would take up more Si even at the film's Si-poor limit, so a lone fragment here binds to a face that would probably be partly covered. The film is taken to be this form of the crystal, though it may grow in another, or be amorphous.", "method": "Plane-wave PAW DFT in our DFT code. rev-vdW-DF2 made the structures and vibrations, from starts that learned potentials proposed, and r²SCAN+rVV10, optB88-vdW and RPBE are single points on those structures. optB88-vdW is close kin to rev-vdW-DF2, so their agreement shows little, and RPBE has no dispersion, so it binds large fragments too weakly. A star marks what is adsorbed. Each fragment is alone in its cell on a clean face, where a film that grows is crowded and rough. Energies are electronic, with no zero-point energy unless they say so. The slab is Ti24Si48, with its lowest 36 atoms held, in a cell of 1.11 nm² by 25 Å, with a dipole correction. Its k-mesh is 2×2 shifted for structures and 3×3 shifted for energies, which are extrapolated from a Gaussian smearing of 0.2 eV. Each energy had a search for lower electronic states. rev-vdW-DF2's also tested for a magnet, and the other methods have spin only where it found one. Wavenumbers are with the slab held still, so by the reduced mass the stretch of a bond to one of its atoms is too low, by up to about half where that atom is much the lighter. Reactants and products are each at their lowest found, and apart, from runs that aren't among those timed here. For a metal complex that any cycle doses, a whole silane, H2, O2, O3 and N2O, that is only among the forms in which it lands from the gas. Free molecules and solids were relaxed in rev-vdW-DF2 too, in cells and meshes of their own, and each method has one cutoff for them and the slab. Atoms count as bonded within 1.22 times the sum of their covalent radii plus 0.1 Å, and hollows of different stacking aren't told apart.", "search": "The learned potential PET-MAD began 18 scans and 40 guesses with the bonds half made, and refined the lowest, which it also tried at 24 other places. Another learned potential climbed from 32 copies of the lowest tops. DFT tried 2 of the lowest paths, and a lower one may exist. Moves between sites and conformers are taken to be faster than the step. One calculator jumped between all these structures, which is the likely cause of any warning on its trajectory's energy.", "known_errors": ["Against 15 barriers of small molecules on Ru, Rh, Ir and NiAl, derived from measurements (three are those of functionals that match molecular beams, one of them RPBE), the mean absolute error was 0.41 eV (46% of the mean size) in rev-vdW-DF2, 0.50 (55%) in r²SCAN+rVV10, 0.35 (39%) in optB88-vdW and 0.16 (18%) in RPBE. On average rev-vdW-DF2 put the 7 from the gas 0.56 eV (77%) too low, the 5 splittings on the surface 0.29 eV (31%) too low and the 3 recombinations 0.28 eV (22%) too high. In rev-vdW-DF2, 29 differences between them of over 0.2 eV (0.87 on average) were 58% off, and 86% had the right sign. So rev-vdW-DF2 missed our pass mark (0.2 eV and 25%, with differences under 50% off and 85% right in sign). RPBE met it. Trends between faces are barely tested. No measured case had a halogen, a precursor or a large ligand, or was on Mo or a silicide.", "A random 162 steps were searched again on PET-MAD alone, about three times as hard and from another seed. In rev-vdW-DF2 its top was over 0.1 eV lower (about 14% of a typical barrier) in 24, and that much higher in 11. Only 10 of the lower ones were converged saddles that lead to the products, and those were at most 0.5 eV lower.", "As a test of the program alone, VASP made r²SCAN+rVV10 single points on the same structures for 1099 steps of smaller fragments without spin. Its barriers differed from our DFT code's by a mean 0.004 eV (0.6% of their mean size), and by at most 0.03."], "outcome": "The top is a saddle that was converged on DFT's forces, with a negative curvature along its mode. DFT relaxations from its two sides gave the structures before and after it. Those could stop at 0.05 eV/Å, so either may be a shelf and no true minimum.", "top_above_the_reactants_eV": {"rev-vdW-DF2": 0.12, "r²SCAN+rVV10": 0.14, "optB88-vdW": 0.11, "RPBE": 0.12, "range": "0.03 eV, 24% of their mean size (0.03 eV without RPBE)"}, "top_above_the_free_molecule_eV": {"rev-vdW-DF2": -2.11, "r²SCAN+rVV10": -2.3, "optB88-vdW": -1.78, "RPBE": -0.56, "range": "1.74 eV, 103% of their mean size (0.52 eV without RPBE)", "signs": "agree"}, "reaction_energy_eV": {"rev-vdW-DF2": -0.62, "r²SCAN+rVV10": -0.6, "optB88-vdW": -0.65, "RPBE": -0.61, "range": "0.05 eV, 8% of their mean size (0.05 eV without RPBE)", "signs": "agree"}, "rates": {"about": "By transition-state theory, at kT/h over the highest in free energy of the top and the two sides, with no tunnelling, diffusion or count of equivalent paths. Where two fragments meet, a constant is per site, and is to be multiplied by both coverages. The adsorbate's atoms vibrate harmonically on a rigid slab, with imaginary modes and those under 50 cm⁻¹ raised to that, which understates the entropy of what is loosely bound.", "°C": [200, 300, 400], "forward": {"rev-vdW-DF2_zero_point_change_to_the_top_eV": -0.04, "rev-vdW-DF2_prefactor_over_the_top_at_300_°C_per_s": "1.0e+13", "log10_rate_constant_per_s": {"rev-vdW-DF2": [12.1, 12.3, 12.5], "r²SCAN+rVV10": [11.9, 12.1, 12.3], "optB88-vdW": [12.2, 12.4, 12.6], "RPBE": [12.1, 12.3, 12.5], "range": [0.3, 0.3, 0.3], "range_without_RPBE": [0.3, 0.3, 0.3]}}, "backward": {"rev-vdW-DF2_zero_point_change_to_the_top_eV": -0.03, "rev-vdW-DF2_prefactor_over_the_top_at_300_°C_per_s": "1.1e+13", "log10_rate_constant_per_s": {"rev-vdW-DF2": [5.3, 6.7, 7.7], "r²SCAN+rVV10": [5.3, 6.7, 7.7], "optB88-vdW": [5.2, 6.6, 7.6], "RPBE": [5.5, 6.8, 7.8], "range": [0.3, 0.2, 0.2], "range_without_RPBE": [0.1, 0.1, 0.1]}}, "from_the_gas": {"about": "Of an ideal gas that is trapped at every collision, and then either leaves or takes this step, on 15 sites a nm².", "collisions_per_site_and_s_at_10_Pa": [8400.0, 7600.0, 7000.0], "log10_chance_per_collision": {"rev-vdW-DF2": [0.0, 0.0, 0.0], "r²SCAN+rVV10": [0.0, 0.0, 0.0], "optB88-vdW": [0.0, 0.0, 0.0], "RPBE": [-0.5, -1.4, -2.1], "range": [0.5, 1.4, 2.1], "range_without_RPBE": [0.0, 0.0, 0.0]}}}, "in_rev-vdW-DF2": {"apart": {"Si3H8*": "Si to 1 Si and 2 Ti (×2); H to 1 Ti (×3); Si to 2 Si and 1 Ti; H to 1 Si", "H*": "H to 2 Ti", "SiH3SiHSiH3*": "Si to 1 Si and 2 Ti; H to 1 Ti (×3); Si to 2 Si and 1 Ti; Si to 2 Ti"}, "along_the_path": {"before": {"eV_against_the_top_on_the_structures_mesh": -0.11, "parting_Si5–H6_Å": 1.68, "bonded": "Si to 1 Si and 2 Ti (×2); H to 1 Ti (×3); Si to 2 Si and 1 Ti; H to 1 Si"}, "top": {"eV_against_the_top_on_the_structures_mesh": 0.0, "parting_Si5–H6_Å": 2.16, "bonded": "Si to 2 Ti; H to 1 Ti (×3); Si to 2 Si and 1 Ti; H to 1 Si; Si to 1 Si and 2 Ti"}, "after": {"eV_against_the_top_on_the_structures_mesh": -0.66, "parting_Si5–H6_Å": 3.11, "bonded": "Si to 2 Ti; H to 1 Ti (×3); Si to 2 Si and 1 Ti; H to 1 Si and 1 Ti; Si to 1 Si and 2 Ti"}}, "at_the_top": {"bonds_to_the_slab_Å": {"Si1–Ti(s)": [2.65, 2.72], "H4–Ti(s)": [1.9], "Si5–Si(s)": [2.49, 2.67], "Si5–Ti(s)": [2.57], "H6–Si(s)": [1.56], "Si8–Si(s)": [2.55], "Si8–Ti(s)": [2.64, 2.77], "H10–Ti(s)": [1.92], "H11–Ti(s)": [1.84]}, "own_bonds_Å": {"Si1–H2": 1.5, "Si1–H3": 1.52, "Si1–H4": 1.61, "Si1–Si5": 2.54, "Si5–H7": 1.51, "Si5–Si8": 2.47, "Si8–H9": 1.5, "Si8–H10": 1.65, "Si8–H11": 1.68}, "bader_charge_e": -1.54, "bader_charges_e": {"Si1": 1.53, "Si5": 0.52, "Si8": 1.31}, "work_function_eV": {"clean": 4.38, "with_it": 4.57}, "d_band_centre_of_the_bonded_atoms_when_clean_eV": 1.09, "largest_move_of_a_slab_atom_Å": 0.71, "wavenumbers_cm-1": "501i 100 148 164 196 222 243 268 288 332 369 402 428 470 495 564 585 626 650 703 771 898 1171 1229 1281 1333 1415 1499 1780 1980 2042 2088 2113", "structure_Å": "Si1 0.00 0.00 1.91; H2 1.10 0.07 2.92; H3 -1.24 -0.31 2.73; H4 -0.22 1.59 1.78; Si5 -0.25 -2.51 1.64; H6 0.98 -4.29 1.44; H7 0.33 -2.65 3.02; Si8 -2.62 -3.22 1.66; H9 -2.99 -3.63 3.06; H10 -3.36 -1.74 1.73; H11 -2.46 -4.80 1.13; Ti(s) 0.48 -1.23 -0.47; Ti(s) -0.42 1.68 -0.10; Si(s) 1.07 -3.81 -0.04; Si(s) -1.73 -2.38 -0.57; Ti(s) -3.14 -4.54 -0.57; Ti(s) -4.11 -1.62 -0.03"}}, "doubts": ["Some of these results are doubtful; see the notes after them."], "notes_on_the_results": {"doubts": ["On PET-MAD the molecule broke as it landed in 30 of 112 tries, so it probably also has a faster way to split than this one."]}, "run_times": ["a search for a fragment's poses with the learned potential PET-MAD (83 atoms): 1,132 s on 16 vCPUs (AMD EPYC).", "a search for a step's saddles with the learned potential PET-MAD (83 atoms): 557 s on 16 vCPUs (AMD EPYC).", "rev-vdW-DF2 search for a saddle and its ends in our DFT code, with the learned potential PET-MAD choosing the steps (83 atoms): 449 s on 16 vCPUs (Intel Xeon).", "rev-vdW-DF2 relaxation of a slab in our DFT code (72 atoms): 31 s on 16 vCPUs (AMD EPYC).", "rev-vdW-DF2 single point on a slab in our DFT code, with a search for lower electronic states, 3 runs (72 to 83 atoms): 14 to 396 s each on 16 vCPUs (AMD EPYC).", "r²SCAN+rVV10 single point on a slab in our DFT code, with a search for lower electronic states, 2 runs (72 to 83 atoms): 104 to 125 s each on 16 vCPUs (AMD EPYC).", "optB88-vdW single point on a slab in our DFT code, with a search for lower electronic states, 2 runs (72 to 83 atoms): 31 to 44 s each on 16 vCPUs (AMD EPYC).", "RPBE single point on a slab in our DFT code, with a search for lower electronic states, 2 runs (72 to 83 atoms): 31 to 40 s each on 16 vCPUs (AMD EPYC, Intel Xeon).", "searches for saddles and their ends with a learned potential, and not DFT (83 atoms): 19 s on one shared H100.", "rev-vdW-DF2 force constants of an adsorbate by finite differences in our DFT code, 2 runs (83 atoms): 260 to 755 s each on 16 vCPUs (AMD EPYC, Intel Xeon)."]}